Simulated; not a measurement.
{"formula": "La3Au2Si3", "space_group": "Cmcm", "property": "optical response and colour of a metal", "method": {"name": "r²SCAN", "program": "dft", "known_error": "In our tests on 21 metals, its reflectance near 633 nm missed the measured one by 4 percentage points in the median, but by 19 to 28 in copper, TiN and AuAl₂, and in an earlier test by 38 in VN."}, "notes": ["The spectrum is that of independent particles, without local fields or spin–orbit coupling. The free electrons' damping isn't calculated, but taken as 0.1 eV. The transitions between bands are smeared by 0.1 eV, and their lifetimes, which would smooth peaks and dips, are left out.", "A reflectance is a flat surface's at normal incidence, and the colour is that of its mirror reflection in daylight. They and ε are means over polarisations. The film is free-standing and has that mean ε, and the sunlight is AM1.5G. The sphere is far smaller than the wavelength, and a value for a range is a mean over photon energy.", "r²SCAN puts the filled d bands of Au too high, so any transitions from them begin too low, in a true metal by some tenths of an eV. r²SCAN misplaces the f levels of La, so the transitions from or to them are unreliable.", "The lowest plasmon is taken as the first energy at which ε₁ rises through zero with an ε₂ under 2, or under 5 if that zero is sharp. The strongest peak of energy loss can lie far higher. Over 8 eV ε₁ often grazes zero, so the plasmon can be many eV wide, and another zero could have counted. Its energy hasn't been tested against measurement."], "values": {"unscreened_plasma_energy_of_free_electrons_eV": 2.1, "least_unscreened_plasma_energy_over_polarisations_eV": 1.65, "polarisation_of_plasmon_and_onset": "along c", "lowest_plasmon_eV": 13.13, "interband_onset_eV": null, "reflectance_percent": {"450 nm": 42, "550 nm": 46, "633 nm": 47, "650 nm": 47}, "permittivity_at_633_nm": {"ε1": 4.4, "ε2": 17}, "interband_ε2": {"0.5 eV": 41, "0.75 eV": 32, "1 eV": 21, "1.25 eV": 17, "1.5 eV": 19, "2 eV": 16, "3 eV": 12, "5 eV": 9.0}, "colour_CIELAB": {"L*": 74, "a*": 0, "b*": 4, "C*": 4}, "sunlight_absorbed_by_an_opaque_piece_percent": 51, "daylight_through_a_10_nm_film_percent": 29, "width_of_hyperbolic_range_eV": 0.0, "absorption_of_a_small_sphere_in_water_um2_per_um3": {"400 to 700 nm": 16, "700 to 1350 nm": 6.3}, "mean_interband_ε2_from_800_to_2500_nm": 25}, "structure": {"cell": {"a": 4.37, "b": 11.271, "c": 15.72}, "sites": [["La", "4c", 0, 0.0702, 0.25], ["La", "8f", 0, 0.3562, 0.096], ["Au", "8f", 0, 0.3536, 0.615], ["Si", "4c", 0, 0.788, 0.25], ["Si", "8f", 0, 0.0737, 0.0528]], "relaxed_in": "r²SCAN", "starting_structure": "a calculated one from the Alexandria database"}, "ground_state": {"method": "r²SCAN", "program": "dft", "energy_above_hull_meV_per_atom": 48, "magnetic_order": "none"}, "notes_on_the_results": {"notes": ["The free electrons' plasma energy is 2.10 eV (2.0 along a, 1.6 along b and 2.5 along c). The plasmon is given for light polarised along c, where the crystal conducts best. That polarisation's ε₁ first rises through zero at 0.55 eV, but with an ε₂ of 28 that is too damped to count as a plasmon. The lowest zero that is sharp, or has little loss, is the plasmon at 13.13 eV.", "For light polarised along c, the ε₂ of the transitions between bands is already over 1 at 0.3 eV, the lowest energy that is looked at, so no onset is given. A clear window, in which it stays under 1 just above the plasmon, is looked for only where the plasmon lies under 5 eV.", "At 633 nm, depending on the polarisation, it reflects 46% along a, 49% along b and 47% along c, a contrast of 3 points.", "The absorption of a small sphere of it in water has no strong, clear peak between 0.5 and 5 eV, but rises to 51 μm² per μm³ by 5 eV. The sphere's plasmon needs ε₁ near −3.5 and a small ε₂.", "From 4.31 eV to 5.23 eV, ε₁ is negative for one polarisation and positive for another, and that is the widest of several such stretches. But to count as hyperbolic it has to be larger in size than ε₂ in both, and no such range is 0.05 eV wide. Within that stretch it comes nearest at 5.12 eV, where ε is −0.71 + 8.5i along a, 0.82 + 9.2i along b and −0.54 + 9.5i along c."]}, "run_times": {"this_property": ["r²SCAN single point with independent-particle optics (16 atoms, 160 k-points, 40-point k-mesh for the optics, 264 bands, k·p interpolation between the k-points): 69 s on 16 vCPUs (AMD EPYC)."]}}